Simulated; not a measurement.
{"formula": "K3Li2Ba3Al4O2(BO3)6F", "space_group": "P-62c", "property": "elastic stiffness", "method": {"name": "r²SCAN, from the stresses under small strains with the atoms relaxed, at 0 K", "program": "dft", "known_error": "In our tests of r²SCAN on semiconductors and insulators without moments, the bulk modulus was typically 6% from the measured one (167 crystals), and the shear modulus 4%, mostly too high (57)."}, "notes": ["The remaining notes are on the crystal's structure and ground state.", "The gap in r²SCAN is typically 20 to 30% too narrow, by our tests."], "caution": "Some of these results are doubtful; see the notes after them.", "structure": {"cell": {"a": 8.756, "c": 16.467}, "sites": [["K", "6g", 0.2943, 0, 0], ["Li", "4e", 0, 0, 0.1109], ["Ba", "6h", 0.0115, 0.3155, 0.25], ["Al", "4f", "1/3", "2/3", 0.1036], ["Al", "4f", "1/3", "2/3", 0.6044], ["B", "12i", 0.0058, 0.6566, 0.641], ["O", "4f", "1/3", "2/3", 0.5002], ["O", "12i", 0.0646, 0.8302, 0.6441], ["O", "12i", 0.1169, 0.585, 0.6409], ["O", "12i", 0.1746, 0.7114, 0.1432], ["F", "2a", 0, 0, 0]], "relaxed_in": "r²SCAN", "starting_structure": "a calculated one from the Materials Project"}, "values": {"bulk_modulus_GPa": null, "shear_modulus_GPa": null, "young_modulus_GPa": null, "poisson_ratio": null, "elastically_stable": null, "elastic_constants_GPa": null, "density_g_per_cm3": 3.2}, "ground_state": {"method": "r²SCAN", "program": "dft", "energy_above_hull_meV_per_atom": 4, "magnetic_order": "none"}, "notes_on_the_results": {"notes": ["A strain of about 1% moves atoms by up to 0.38 Å, too far for the stresses to be taken as linear in it, so there are no reliable elastic constants. The crystal is very soft along that motion, or unstable. Atoms of the site O1, counting that element's sites in the structure's order, move furthest, one of them roughly along [110], under the strain ε₁ = −0.2%, ε₂ = −0.8%, ε₄ = −0.8%, ε₅ = +1.3%, ε₆ = −0.9% (x along a and y in the plane of a and b).", "A linear fit to the stresses all the same gives, in GPa, C₁₁ = 98.1, C₁₂ = 55.4, C₁₃ = 43.0, C₃₃ = 99.6, C₄₄ = −8.0 (atoms relaxed under strains of about 1%, x along a and y in the plane of a and b). By those the crystal would be mechanically unstable, but such a fit can't show that it is. These numbers may be far off, and don't count as results."]}, "run_times": {"this_property": ["r²SCAN relaxation in a fixed cell for the elastic constants, 4 runs (78 atoms, 32 k-points): from 63 s (7 steps) to 8.4 min (9 steps) on 16 vCPUs, summing to 17 min."]}}